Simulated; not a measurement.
{"material": "Pt(111) on HfSiO₄(101) (zircon structure)", "family": "metal films on oxides and halides", "design": {"metal": "Pt(111)", "substrate": "HfSiO4(101)"}, "interface": "Pt(111) on HfSiO₄(101) (zircon structure)", "metal_structure": "fcc", "model": "A clean film on a clean face, at 0 K. It is strained to a common cell with at least six of its atoms to a layer, and never to a smaller one or a multiple of that, even where the two lattices match, so it usually meets the face at many different sites. The work of adhesion is the work to part them, or twice the metal's surface energy if that is less. The contact angle follows from it by the Young–Dupré equation.", "method": "r²SCAN+rVV10 with PAW at 450 eV, in the DFT code. The learned potential PET-MAD searched for the face's reconstruction and the film's placing, and DFT relaxed the lowest that it found, with the ceramic's lower half held and the film's outer layers rigid. There is no dipole correction. Each material's crystal and surface energy, and an insulator's band edges, were calculated once beforehand, and aren't among this design's timed runs.", "check_against_measurements": {"summary": "The work of adhesion was compared with published wetting, mostly read at second hand (Harding 1970, Ogino 1973, Li 1992, Gladkikh 2015, and others). Nearly all is of liquid drops, whose works were divided by 0.78, the median ratio of the liquids' measured tensions to the calculated surface energies. On 46 pairs, changes were 0.73 J/m² off, against 0.84 for predicting none, but changes of substrate alone were no better than predicting none, and Fe, Co and Ni on silica came out about 1 J/m² too low. So the least change is supported only for a change of metal. A single contact angle, fitted to all pairs, does better, at 0.60. Pairs that reacted in the laboratory were left out, though some are allowed here, such as Ti on MgO. The angle was not scored, and the height and the barrier are unchecked. Three pairs that were found later, on Y₂O₃ and BaTiO₃, were missed by 0.4 to 0.6 J/m², and leave those figures nearly as they are. Only 16 of the listed crystals were compared, so the rest are unchecked, as are films of Sb, Bi and compounds.", "properties": {"work of adhesion": {"bar": "missed, with an error in a change of 0.73 J/m² where at most 0.45 was allowed, and 73% of signs right where 80% were needed", "least_change_taken_as_resolved": "0.8 J/m²"}}, "failed": {"a work of adhesion's change between two substrates": "an error in a change of 0.68 J/m², against a bar of 0.45 and 0.60 for predicting no change"}}, "known_limit": "The work to part is the strained film's, while the metal's surface energy is the unstrained one. The contact angle, the cap on the work of adhesion and any interface energy therefore mix the two, and may be biased where the strain changes the film's area by over 5%, as it does in this cell. The size of that bias wasn't calculated.", "work_of_adhesion_J_per_m2": 1.19, "work_to_part_J_per_m2": 1.19, "work_to_part_before_sides_relax_J_per_m2": 1.4, "work_to_part_by_PET_MAD_J_per_m2": 0.7, "contact_angle_degrees": 116, "metal_surface_energy_J_per_m2": 2.1, "ceramic_surface_energy_mean_of_both_faces_J_per_m2": 2.01, "first_layer_above_highest_ceramic_atom_angstrom": 2.36, "first_layer_to_nearest_ceramic_atom": {"Pt–Hf": {"least_angstrom": 2.7, "mean_angstrom": 3.3}, "Pt–O": {"least_angstrom": 2.22, "mean_angstrom": 2.93}, "Pt–Si": {"least_angstrom": 3.32, "mean_angstrom": 3.9}}, "area_angstrom2": 87.4, "film_principal_strains": [0.0013, -0.066], "angle_as_laid_between_film_shortest_in_plane_bond_and_face_shortest_repeat_degrees": 0.0, "k_mesh": [5, 2, 1], "electron_barrier_with_HSE06_edges_eV": 4.85, "ceramic_HSE06_gap_on_its_mesh_eV": 7.3, "barrier_range_over_the_middle_atoms_eV": 1.02, "barrier_definition": "The bulk's HSE06 conduction edge, lined up on the electrostatic potential at the slab's middle atoms, less the slab's r²SCAN+rVV10 Fermi level. The range is the span of those atoms' line-ups. That span is between single sites of a thin, relaxed slab, and isn't the mean's error. In 101 test designs the innermost atoms alone moved the mean by at most about 0.25 eV.", "bulk_HSE06_and_r2SCAN_edges_seconds_on_16_CPUs": 36, "structure_relaxed_by_PET_MAD": {"cell_angstrom": [[5.518, 0.0, 0.0], [0.684, 15.834, 0.0], [0.0, 0.0, 27.961]], "elements": ["Hf", "Hf", "Hf", "O", "O", "O", "O", "O", "O", "O", "O", "O", "O", "O", "O", "Si", "Si", "Si", "Si", "Si", "Si", "O", "O", "O", "O", "O", "O", "O", "O", "O", "O", "O", "O", "Hf", "Hf", "Hf", "Hf", "Hf", "Hf", "O", "O", "O", "O", "O", "O", "O", "O", "O", "O", "O", "O", "Si", "Si", "Si", "Si", "Si", "Si", "O", "O", "O", "O", "O", "O", "O", "O", "O", "O", "O", "O", "Hf", "Hf", "Hf", "Pt", "Pt", "Pt", "Pt", "Pt", "Pt", "Pt", "Pt", "Pt", "Pt", "Pt", "Pt", "Pt", "Pt", "Pt", "Pt", "Pt", "Pt", "Pt", "Pt", "Pt", "Pt", "Pt", "Pt", "Pt", "Pt", "Pt", "Pt", "Pt", "Pt", "Pt", "Pt", "Pt", "Pt", "Pt", "Pt", "Pt", "Pt", "Pt", "Pt", "Pt", "Pt", "Pt", "Pt", "Pt", "Pt", "Pt", "Pt", "Pt", "Pt", "Pt", "Pt", "Pt", "Pt", "Pt", "Pt"], "positions_angstrom": [[0.787, 1.461, 5.626], [4.694, 6.739, 5.626], [3.083, 12.017, 5.626], [1.772, 3.197, 5.501], [5.679, 8.475, 5.501], [4.068, 13.753, 5.501], [3.321, 5.29, 5.5], [1.71, 10.568, 5.5], [4.933, 0.012, 5.5], [4.683, 2.662, 5.895], [3.071, 7.94, 5.895], [1.46, 13.218, 5.895], [2.343, 0.309, 6.289], [0.731, 5.587, 6.289], [4.638, 10.865, 6.289], [2.073, 4.594, 6.246], [0.462, 9.872, 6.246], [4.368, 15.15, 6.246], [4.738, 2.62, 7.476], [3.127, 7.898, 7.476], [1.516, 13.176, 7.476], [0.556, 1.631, 7.64], [4.463, 6.909, 7.64], [2.851, 12.187, 7.64], [2.191, 4.507, 7.919], [0.579, 9.785, 7.919], [4.486, 15.063, 7.919], [3.47, 2.039, 8.279], [1.858, 7.317, 8.279], [5.765, 12.595, 8.279], [4.924, 4.003, 8.279], [3.313, 9.281, 8.279], [1.701, 14.559, 8.279], [2.064, 0.515, 8.593], [0.452, 5.793, 8.593], [4.359, 11.071, 8.593], [3.147, 3.795, 9.659], [1.543, 9.072, 9.675], [5.444, 14.36, 9.652], [0.318, 0.29, 10.017], [4.203, 5.596, 9.986], [2.595, 10.857, 9.988], [1.758, 2.247, 9.999], [5.673, 7.548, 10.016], [4.052, 12.808, 9.999], [1.42, 5.053, 10.302], [5.314, 10.353, 10.434], [3.754, 15.613, 10.301], [4.652, 2.682, 10.634], [3.069, 8.007, 10.67], [1.416, 13.211, 10.65], [0.455, 1.708, 10.8], [4.365, 6.988, 10.794], [2.754, 12.254, 10.792], [1.527, 4.96, 11.954], [5.517, 10.234, 12.076], [3.866, 15.55, 11.954], [2.863, 4.0, 11.939], [1.334, 9.302, 11.987], [5.17, 14.54, 11.967], [0.515, 1.669, 12.394], [4.43, 6.919, 12.385], [2.823, 12.194, 12.386], [0.247, 4.347, 12.693], [4.318, 9.531, 12.948], [2.576, 14.908, 12.655], [3.408, 1.118, 12.677], [1.76, 6.386, 12.655], [5.737, 11.64, 12.895], [4.398, 2.872, 12.738], [2.78, 8.058, 12.783], [1.224, 13.483, 12.73], [6.473, 27.478, 15.087], [7.802, 29.747, 15.438], [6.754, 22.946, 15.39], [7.981, 25.212, 15.253], [3.714, 27.497, 15.31], [5.03, 29.762, 15.374], [5.647, 16.173, 15.398], [6.961, 18.419, 15.378], [8.226, 20.697, 15.406], [4.019, 22.929, 15.424], [5.201, 25.236, 15.098], [8.412, 16.174, 15.399], [4.162, 18.443, 15.394], [5.487, 20.679, 15.37], [5.764, 26.456, 17.535], [7.012, 28.687, 17.798], [5.935, 21.955, 17.804], [7.231, 24.213, 17.784], [8.512, 26.458, 17.754], [4.265, 28.705, 17.788], [4.868, 15.136, 17.813], [6.142, 17.41, 17.811], [7.419, 19.676, 17.806], [8.697, 21.953, 17.835], [4.48, 24.237, 17.756], [7.623, 15.142, 17.834], [8.901, 17.404, 17.825], [4.661, 19.683, 17.809], [4.92, 25.443, 20.194], [6.201, 27.705, 20.194], [5.119, 20.919, 20.194], [6.399, 23.181, 20.194], [7.68, 25.443, 20.194], [8.96, 27.705, 20.194], [4.038, 14.134, 20.194], [5.318, 16.396, 20.194], [6.598, 18.658, 20.194], [7.878, 20.919, 20.194], [9.158, 23.181, 20.194], [6.797, 14.134, 20.194], [8.077, 16.396, 20.194], [9.357, 18.658, 20.194], [7.613, 26.951, 22.461], [8.894, 29.213, 22.461], [7.812, 22.427, 22.461], [9.092, 24.689, 22.461], [4.854, 26.951, 22.461], [6.134, 29.213, 22.461], [6.731, 15.642, 22.461], [8.011, 17.904, 22.461], [9.291, 20.166, 22.461], [5.053, 22.427, 22.461], [6.333, 24.689, 22.461], [9.49, 15.642, 22.461], [5.252, 17.904, 22.461], [6.532, 20.166, 22.461]]}, "structure_relaxed_by_DFT": {"cell_angstrom": [[5.518, 0.0, 0.0], [0.684, 15.834, 0.0], [0.0, 0.0, 27.961]], "elements": ["Hf", "Hf", "Hf", "O", "O", "O", "O", "O", "O", "O", "O", "O", "O", "O", "O", "Si", "Si", "Si", "Si", "Si", "Si", "O", "O", "O", "O", "O", "O", "O", "O", "O", "O", "O", "O", "Hf", "Hf", "Hf", "Hf", "Hf", "Hf", "O", "O", "O", "O", "O", "O", "O", "O", "O", "O", "O", "O", "Si", "Si", "Si", "Si", "Si", "Si", "O", "O", "O", "O", "O", "O", "O", "O", "O", "O", "O", "O", "Hf", "Hf", "Hf", "Pt", "Pt", "Pt", "Pt", "Pt", "Pt", "Pt", "Pt", "Pt", "Pt", "Pt", "Pt", "Pt", "Pt", "Pt", "Pt", "Pt", "Pt", "Pt", "Pt", "Pt", "Pt", "Pt", "Pt", "Pt", "Pt", "Pt", "Pt", "Pt", "Pt", "Pt", "Pt", "Pt", "Pt", "Pt", "Pt", "Pt", "Pt", "Pt", "Pt", "Pt", "Pt", "Pt", "Pt", "Pt", "Pt", "Pt", "Pt", "Pt", "Pt", "Pt", "Pt", "Pt", "Pt", "Pt", "Pt"], "positions_angstrom": [[0.787, 1.461, 5.626], [4.694, 6.739, 5.626], [3.083, 12.017, 5.626], [1.772, 3.197, 5.501], [5.679, 8.475, 5.501], [4.068, 13.753, 5.501], [3.321, 5.29, 5.5], [1.71, 10.568, 5.5], [4.933, 0.012, 5.5], [4.683, 2.662, 5.895], [3.071, 7.94, 5.895], [1.46, 13.218, 5.895], [2.343, 0.309, 6.289], [0.731, 5.587, 6.289], [4.638, 10.865, 6.289], [2.073, 4.594, 6.246], [0.462, 9.872, 6.246], [4.368, 15.15, 6.246], [4.738, 2.62, 7.476], [3.127, 7.898, 7.476], [1.516, 13.176, 7.476], [0.556, 1.631, 7.64], [4.463, 6.909, 7.64], [2.851, 12.187, 7.64], [2.191, 4.507, 7.919], [0.579, 9.785, 7.919], [4.486, 15.063, 7.919], [3.47, 2.039, 8.279], [1.858, 7.317, 8.279], [5.765, 12.595, 8.279], [4.924, 4.003, 8.279], [3.313, 9.281, 8.279], [1.701, 14.559, 8.279], [2.064, 0.515, 8.593], [0.452, 5.793, 8.593], [4.359, 11.071, 8.593], [3.146, 3.795, 9.65], [1.545, 9.071, 9.658], [5.446, 14.355, 9.639], [0.317, 0.29, 10.024], [4.198, 5.592, 9.989], [2.598, 10.853, 9.996], [1.757, 2.255, 10.002], [5.672, 7.547, 10.017], [4.049, 12.815, 10.0], [1.416, 5.056, 10.305], [5.311, 10.362, 10.404], [3.757, 15.621, 10.287], [4.647, 2.682, 10.631], [3.067, 8.005, 10.657], [1.415, 13.204, 10.639], [0.456, 1.71, 10.799], [4.362, 6.988, 10.788], [2.755, 12.251, 10.792], [1.518, 4.976, 11.955], [5.508, 10.242, 12.038], [3.856, 15.547, 11.934], [2.849, 4.009, 11.96], [1.325, 9.303, 11.964], [5.156, 14.535, 11.96], [0.518, 1.691, 12.399], [4.408, 6.916, 12.384], [2.819, 12.206, 12.392], [0.227, 4.36, 12.688], [4.299, 9.545, 12.886], [2.551, 14.923, 12.618], [3.419, 1.11, 12.664], [1.742, 6.405, 12.657], [5.735, 11.646, 12.844], [4.385, 2.873, 12.735], [2.782, 8.086, 12.772], [1.209, 13.48, 12.718], [6.462, 27.499, 15.078], [7.781, 29.764, 15.351], [6.743, 22.961, 15.257], [7.966, 25.237, 15.194], [3.708, 27.517, 15.202], [5.008, 29.781, 15.258], [5.625, 16.193, 15.27], [6.949, 18.433, 15.271], [8.212, 20.72, 15.308], [4.014, 22.944, 15.339], [5.191, 25.258, 15.095], [8.391, 16.19, 15.293], [4.144, 18.463, 15.313], [5.479, 20.704, 15.237], [5.757, 26.454, 17.489], [7.019, 28.684, 17.701], [5.938, 21.944, 17.673], [7.231, 24.198, 17.665], [8.51, 26.455, 17.646], [4.268, 28.707, 17.67], [4.88, 15.131, 17.688], [6.143, 17.404, 17.688], [7.426, 19.667, 17.695], [8.698, 21.942, 17.732], [4.476, 24.229, 17.67], [7.634, 15.138, 17.722], [8.911, 17.401, 17.712], [4.672, 19.683, 17.691], [4.933, 25.417, 20.067], [6.214, 27.679, 20.067], [5.132, 20.893, 20.067], [6.412, 23.155, 20.067], [7.692, 25.417, 20.067], [8.973, 27.679, 20.067], [4.051, 14.107, 20.067], [5.331, 16.369, 20.067], [6.611, 18.631, 20.067], [7.891, 20.893, 20.067], [9.171, 23.155, 20.067], [6.81, 14.107, 20.067], [8.09, 16.369, 20.067], [9.37, 18.631, 20.067], [7.626, 26.925, 22.333], [8.906, 29.187, 22.333], [7.825, 22.401, 22.333], [9.105, 24.663, 22.333], [4.867, 26.925, 22.333], [6.147, 29.187, 22.333], [6.744, 15.615, 22.333], [8.024, 17.877, 22.333], [9.304, 20.139, 22.333], [5.066, 22.401, 22.333], [6.346, 24.663, 22.333], [9.503, 15.615, 22.333], [5.264, 17.877, 22.333], [6.545, 20.139, 22.333]]}, "run_times": ["search of a film's placings with PET-MAD (128 atoms): 89 s on 16 vCPUs (Intel Xeon).", "r²SCAN+rVV10 relaxation of a slab, 5 runs (56 to 128 atoms): 79 to 493 s each on 16 vCPUs (AMD EPYC, Intel Xeon).", "r²SCAN+rVV10 levels of a slab (128 atoms): 308 s on 16 vCPUs (Intel Xeon)."]}